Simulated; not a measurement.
{"formula": "Y2Ir3Ge4", "space_group": "Cmce", "property": "orbital make-up of the electronic states", "method": {"name": "r²SCAN, with Löwdin's projections of the states", "program": "our DFT code", "known_error": "In our tests on 61 crystals, our DFT code and VASP agreed within 0.05 eV on a centre and 1 point on a share nine times in ten, but another choice of orbitals often changes a share by 10 to 60% of itself, and typically moves a centre by 0.1 eV, or by 0.3 for an early metal's d and 0.7 for a metal's p."}, "notes": ["Our DFT code projects the states on free atoms' orbitals, made orthogonal by Löwdin's method, and our own script averages over energy, so counts and shares are approximate.", "A shell's centre is the mean energy of the middle 80% of its filled states, over all its element's atoms, and its marks are the means around their 10% and 90% points. Its count includes its share of the bonds, so a formally empty shell has one too.", "Energies are from the Fermi level, and states are counted down to −12 eV, or −17 for Y 4d, Ge 4s and Ge 4p. A shell may have gaps between its marks, so its centre is a mean and needn't be a level. Weight in a distant band can pull a mark far out, and the centre too.", "Densities of states are of both spins, and are converged to about 5%, except beside narrow peaks and in dips. Those at the Fermi level are averaged over about 0.1 eV, so beside a steep edge they take in its tail.", "The rest of the states lies in shells that aren't named, such as most elements' outer s, or in no orbital, as between the atoms. Most metals' empty p shells aren't projected on, so their neighbours' counts and shares take in part of that weight.", "The d shell of Y is wide enough to take in part of the neighbours' states, so its weight in the filled states and at the Fermi level can be too high.", "These states are calculated without spin–orbit coupling, which would split Ir 5d."], "values": {"filled_shells": {"Y 4d": {"electrons_per_atom": 2.2, "centre_eV": -3.06, "lower_mark_eV": -8.6, "upper_mark_eV": -0.5}, "Ir 5d": {"electrons_per_atom": 8.0, "centre_eV": -3.18, "lower_mark_eV": -5.6, "upper_mark_eV": -1.2}, "Ge 4s": {"electrons_per_atom": 1.4, "centre_eV": -9.37, "lower_mark_eV": -11.4, "upper_mark_eV": -4.2}, "Ge 4p": {"electrons_per_atom": 2.8, "centre_eV": -3.88, "lower_mark_eV": -7.2, "upper_mark_eV": -0.8}}, "states_at_the_fermi_level_per_eV_per_atom": 0.36, "mean_states_per_eV_per_atom_in_ranges_from_the_fermi_level": {"−1.5 to 0 eV": 0.54, "−0.3 to 0 eV": 0.42, "0 to 0.3 eV": 0.32, "0 to 1.5 eV": 0.34}, "shares_at_the_fermi_level_percent": {"Ir 5d": 36, "Ge 4p": 30, "Y 4d": 25, "Ge 4s": 3, "the rest": 6}, "states_at_the_fermi_level_per_eV_per_atom_of_its_element": {"Y 4d": 0.4, "Ir 5d": 0.38, "Ge 4s": 0.021, "Ge 4p": 0.24}}, "structure": {"cell": {"a": 5.697, "b": 14.869, "c": 7.383}, "sites": [["Y", "8f", 0, 0.1105, 0.4093], ["Ir", "4a", 0, 0, 0], ["Ir", "8e", 0.25, 0.2736, 0.25], ["Ge", "8e", 0.25, 0.4411, 0.25], ["Ge", "8f", 0, 0.1817, 0.0296]], "relaxed_in": "r²SCAN", "starting_structure": "a calculated one from the Alexandria database"}, "ground_state": {"method": "r²SCAN", "program": "our DFT code", "energy_above_hull_meV_per_atom": 58, "magnetic_order": "none"}, "notes_on_the_results": {"notes": ["Within 1.5 eV of the Fermi level the density of states, per eV and atom and averaged over about 0.1 eV, is highest (0.72) at −1.10 eV. Within 1.5 eV of the Fermi level it is lowest (0.27) at +1.00 eV."]}, "run_times": {"this_property": ["Our DFT code, r²SCAN single point with density of states (18 atoms, 245 k-points, 1,521-point k-mesh for the density of states): 90 s on 16 vCPUs (Intel Xeon)."]}}